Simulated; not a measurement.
{"material": "amorphous Ge₅₃Zr₂₆Ti₁₆Pb₅ oxide", "family": "optical oxide films and glasses", "design": {"base": "Ge", "second": "Zr", "second_percent": 26, "third": "Ti", "third_percent": 16, "fourth": "Pb", "fourth_percent": 5}, "nominal_atomic_percent": {"Ge": 17.97, "O": 66.1, "Pb": 1.69, "Ti": 5.42, "Zr": 8.81}, "method": "One cell of this glass, which learned potentials quenched from the melt and DFT then relaxed. One cell's values scatter about the glass's. Springs kept the hot anions from pairing. So fast a quench leaves more disorder than a real glass has, and the composition may really crystallise or unmix. VASP then calculated the cells in r²SCAN+rVV10 at one k-point, without spin. A cell counts as relaxed if no force is over 0.15 eV/Å. A learned potential proposes how the ions follow a strain or a field, and directions in which it slides are pinned. That can leave one cell's modulus a fifth too high. The moduli are Voigt's averages, an upper bound. Neighbours are counted within 1.32 times the cation's usual distance to its three nearest anions, and their means are over the cations. The mean bond length averages each kind of bond's median. The formation energy is from the elements' crystals and molecules, whose runs had their own cutoff and k-meshes, with no correction. The electrons' responses are plain r²SCAN's. The spectrum is of independent electrons on a finer mesh, with the empty bands raised by HSE06's shift. Tauc's line is fitted where α is 30,000 to 200,000 per cm, and no gap is given where it ends well below the cells' lowest transitions. The index is at 633 nm, from ε∞ in a finite field, with that spectrum's dispersion.", "check_against_measurements": {"summary": "Against measurements on dense films and bulk glasses of oxides and oxynitrides, this method's mean error, and its root-mean-square error in a change, were: density 1% low and 5% (45 cases); Young's modulus 18% low and 21% (29 cases); index 1% high and 3% (34 cases); dielectric constant κ 3% low and 37% (76 cases); Tauc gap 13% low and 23% (31 cases, and 1 with no value). Over amorphous materials of all sorts, they were 1% high and 2% for 50 bond lengths, and 1% high and 13% for 53 coordination numbers. No formation energy or thermal conductivity was compared.", "properties": {"density": {"bar": "met", "least_change_taken_as_resolved": "12%"}, "Young's modulus": {"bar": "missed, with an error in a change of 21% (23% among films), against a bar of 11% and 64% for predicting no change", "least_change_taken_as_resolved": "26%"}, "refractive index": {"bar": "missed, with an error in a change of 4.1% among films, against a bar of 3.5% and 19% for predicting no change", "least_change_taken_as_resolved": "7%"}, "dielectric constant κ": {"bar": "missed, with an error in a change of 37% (45% among films), against a bar of 15% and 90% for predicting no change", "least_change_taken_as_resolved": "57%"}, "Tauc gap": {"bar": "missed, with an error in a change of 23%, against a bar of 9% and 39% for predicting no change", "least_change_taken_as_resolved": "26%"}, "mean bond length": {"bar": "missed, with an error in a change of 2.7% among films, against a bar of 2% and 22% for predicting no change", "least_change_taken_as_resolved": "4%"}, "mean coordination number": {"bar": "missed, with an error in a change of 13% (15% among films), against a bar of 10% and 69% for predicting no change", "least_change_taken_as_resolved": "17%"}}}, "atoms_in_the_cell": {"Ge": 18, "O": 66, "Pb": 2, "Ti": 5, "Zr": 9}, "density_g_per_cm3": 4.796, "youngs_modulus_gpa": 89.332, "mean_coordination": 5.324, "mean_bond_length_angstrom": 1.997, "formation_energy_ev_per_atom": -2.462, "static_dielectric_constant": 14.24, "refractive_index": 1.98, "tauc_gap_ev": 4.39, "bulk_modulus_gpa": 65.888, "shear_modulus_gpa": 35.059, "electronic_dielectric_constant": 3.791, "hse06_gap_between_levels_at_gamma_ev": 4.279, "failures": [], "structure_from_the_learned_potential": {"cubic_cell_side_angstrom": 11.052, "positions_angstrom": {"Ge": [[2.456, 6.654, 10.9], [10.019, 3.56, 1.831], [5.611, 1.068, 5.998], [10.512, 2.163, 4.841], [5.402, 1.542, 0.048], [7.635, 3.658, 11.02], [9.98, 1.244, 8.058], [9.714, 10.88, 2.754], [5.501, 6.08, 10.275], [7.938, 2.961, 6.544], [7.055, 9.549, 6.762], [5.691, 7.766, 1.793], [4.204, 3.773, 6.476], [2.714, 0.891, 5.55], [2.739, 8.299, 2.701], [10.782, 9.488, 0.236], [1.247, 3.115, 6.593], [9.339, 9.209, 8.716]], "O": [[2.337, 7.999, 9.825], [9.571, 9.2, 3.101], [3.133, 7.772, 4.466], [6.085, 6.191, 8.661], [6.284, 3.817, 3.703], [1.432, 2.202, 4.948], [8.719, 6.973, 6.167], [8.231, 3.514, 1.674], [10.897, 1.556, 6.603], [5.273, 5.123, 6.095], [3.107, 0.36, 3.836], [2.685, 7.277, 7.034], [10.994, 7.858, 0.658], [6.363, 4.828, 0.1], [9.533, 10.653, 7.754], [8.983, 4.15, 10.107], [4.244, 11.028, 6.15], [2.658, 9.567, 1.242], [0.912, 10.366, 10.31], [2.419, 6.821, 1.6], [6.235, 2.633, 6.616], [8.611, 2.31, 7.999], [3.718, 9.61, 8.366], [0.485, 6.512, 6.171], [10.747, 3.877, 5.902], [1.166, 5.778, 10.056], [7.998, 9.471, 5.32], [2.502, 0.913, 9.692], [3.811, 5.569, 10.554], [10.562, 3.164, 3.383], [10.805, 10.901, 1.336], [4.157, 2.316, 5.433], [8.4, 0.853, 2.38], [1.984, 10.275, 5.961], [10.424, 5.499, 8.235], [10.762, 5.014, 1.181], [5.28, 6.174, 2.323], [6.584, 6.702, 4.665], [8.607, 2.306, 5.021], [4.185, 3.496, 8.199], [3.647, 5.095, 4.115], [4.231, 2.715, 10.617], [1.24, 3.657, 8.333], [4.738, 10.956, 11.034], [6.239, 0.762, 4.398], [10.798, 8.333, 8.353], [10.649, 2.459, 0.638], [10.557, 0.456, 4.176], [7.003, 2.046, 10.622], [6.646, 0.125, 7.157], [7.795, 8.631, 8.124], [9.246, 9.582, 10.41], [5.687, 8.399, 6.575], [1.188, 5.776, 3.744], [1.728, 3.14, 10.662], [2.399, 1.809, 7.217], [9.509, 6.506, 3.516], [2.329, 1.225, 1.295], [8.09, 4.687, 6.636], [5.501, 7.674, 0.028], [2.507, 4.45, 6.251], [1.042, 8.516, 3.18], [4.533, 8.922, 2.581], [5.361, 1.581, 1.862], [10.855, 1.754, 9.443], [7.209, 8.313, 2.32]], "Pb": [[0.053, 9.365, 5.292], [3.137, 3.575, 1.404]], "Ti": [[0.98, 1.23, 0.025], [5.424, 5.363, 3.98], [2.329, 6.072, 5.014], [2.809, 2.623, 9.068], [9.963, 5.591, 6.483]], "Zr": [[7.026, 2.047, 3.191], [8.173, 7.894, 4.041], [10.984, 4.042, 9.96], [0.026, 6.788, 2.419], [1.037, 6.877, 8.196], [3.626, 8.979, 6.51], [6.779, 6.396, 6.78], [3.018, 10.008, 10.106], [3.803, 0.005, 2.127]]}}, "structure_relaxed_by_dft": {"cubic_cell_side_angstrom": 10.994, "positions_angstrom": {"Ge": [[2.366, 6.667, 10.879], [9.973, 3.598, 1.839], [5.538, 1.065, 5.895], [10.435, 2.099, 4.83], [5.391, 1.539, 0.024], [7.586, 3.655, 10.95], [9.886, 1.245, 8.045], [9.683, 10.743, 2.735], [5.412, 6.04, 10.224], [7.86, 2.953, 6.497], [7.055, 9.536, 6.703], [5.675, 7.737, 1.77], [4.192, 3.738, 6.408], [2.646, 0.847, 5.551], [2.766, 8.283, 2.703], [10.798, 9.441, 0.226], [1.221, 3.107, 6.56], [9.275, 9.132, 8.7]], "O": [[2.31, 7.97, 9.744], [9.589, 9.021, 2.997], [3.185, 7.688, 4.44], [6.016, 6.15, 8.616], [6.278, 3.796, 3.71], [1.387, 2.146, 4.925], [8.654, 6.988, 6.178], [8.18, 3.48, 1.665], [10.805, 1.524, 6.586], [5.196, 5.144, 6.034], [3.019, 0.257, 3.851], [2.692, 7.19, 6.991], [0.094, 7.813, 0.637], [6.288, 4.801, 0.122], [9.429, 10.594, 7.749], [8.919, 4.198, 10.045], [4.196, 10.952, 6.136], [2.687, 9.526, 1.244], [0.951, 10.351, 10.238], [2.435, 6.791, 1.636], [6.145, 2.645, 6.532], [8.525, 2.33, 7.972], [3.806, 9.519, 8.337], [0.484, 6.498, 6.103], [10.661, 3.845, 5.857], [1.11, 5.761, 10.017], [8.016, 9.46, 5.261], [2.543, 0.922, 9.64], [3.719, 5.546, 10.511], [10.467, 3.061, 3.357], [10.789, 10.849, 1.336], [4.09, 2.281, 5.353], [8.327, 0.73, 2.37], [1.933, 10.179, 6.029], [10.345, 5.472, 8.144], [10.673, 5.083, 1.238], [5.221, 6.144, 2.29], [6.541, 6.677, 4.628], [8.52, 2.242, 4.993], [4.171, 3.507, 8.138], [3.615, 4.994, 4.041], [4.241, 2.733, 10.528], [1.237, 3.687, 8.285], [4.756, 10.889, 10.992], [6.115, 0.722, 4.279], [10.746, 8.292, 8.282], [10.618, 2.511, 0.634], [10.464, 0.374, 4.191], [7.004, 2.026, 10.541], [6.636, 0.18, 7.047], [7.712, 8.6, 8.102], [9.223, 9.477, 10.403], [5.688, 8.381, 6.491], [1.174, 5.753, 3.706], [1.74, 3.137, 10.605], [2.37, 1.799, 7.191], [9.479, 6.403, 3.643], [2.344, 1.233, 1.311], [8.019, 4.679, 6.536], [5.416, 7.655, 0.008], [2.484, 4.415, 6.182], [1.084, 8.518, 3.228], [4.57, 8.912, 2.596], [5.341, 1.646, 1.837], [10.799, 1.767, 9.4], [7.238, 8.194, 2.26]], "Pb": [[0.007, 9.28, 5.378], [3.21, 3.683, 1.407]], "Ti": [[1.018, 1.258, 0.048], [5.389, 5.331, 3.946], [2.336, 6.017, 4.965], [2.814, 2.632, 9.028], [9.895, 5.581, 6.392]], "Zr": [[7.031, 2.028, 3.159], [8.139, 7.827, 4.037], [10.918, 4.025, 9.909], [10.989, 6.858, 2.483], [1.035, 6.81, 8.14], [3.624, 8.902, 6.483], [6.72, 6.385, 6.748], [3.062, 9.955, 10.05], [3.824, 0.045, 2.161]]}}, "run_times": ["melt and quench on the learned potential PET-MAD-S 1.6 (with VASP's single points, to correct its pressure), 6 runs (100 to 101 atoms): 8,099 to 10,100 s each on 4 vCPUs (AMD EPYC).", "r²SCAN+rVV10 relaxation in VASP, 6 runs (100 to 101 atoms): 725 to 3,353 s each on 16 vCPUs (AMD EPYC, Intel Xeon).", "r²SCAN response to a field in VASP, 4 runs (100 to 101 atoms): 1,702 to 4,806 s each on 16 vCPUs (AMD EPYC, Intel Xeon).", "r²SCAN+rVV10 force constants in VASP, 4 runs (100 to 101 atoms): 1,201 to 2,328 s each on 16 vCPUs (AMD EPYC, Intel Xeon).", "r²SCAN+rVV10 elastic constants in VASP, 6 runs (100 to 101 atoms): 1,794 to 3,879 s each on 16 vCPUs (AMD EPYC).", "HSE06 levels in VASP, 4 runs (100 to 101 atoms): 204 to 621 s each on 16 vCPUs (AMD EPYC).", "r²SCAN optical spectrum in VASP, 4 runs (100 to 101 atoms): 1,023 to 1,403 s each on 16 vCPUs (AMD EPYC, Intel Xeon)."]}